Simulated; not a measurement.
{"formula": "Pb7Cl2F12", "space_group": "P-6", "property": "infrared spectrum", "method": {"name": "r²SCAN, from the harmonic vibrations at Γ and the Born charges", "program": "dft", "known_error": "In our tests of r²SCAN on 200 measured infrared and Raman lines of 41 crystals, half of the frequencies were within 1.6% and nine in ten within 7%, soft ones worst, but no intensity was compared with a measurement."}, "notes": ["By symmetry, the optical modes are 12A′ + 6E″, seen in Raman spectra alone; 8A″, seen in infrared spectra alone; and 14E′, seen in both Raman and infrared spectra.", "The lines are at their harmonic, transverse frequencies, and a negative one is imaginary. Stability away from Γ wasn't calculated. Intensities are areas, averaged over directions and for a mole of the formula as it's written. A relative one has the largest as 100, and is null where symmetry forbids the line. Brackets give the direction of the field that is absorbed. Only the main shares of the kinetic energy are given.", "The values leave out spin–orbit coupling.", "The remaining notes are on the crystal's structure and ground state.", "Without spin–orbit coupling, the gap in r²SCAN of a halide of Tl or Pb is typically about 10% too narrow.", "With spin–orbit coupling a gap in r²SCAN is usually too narrow, so it needn't be nearer the real one than the gap without."], "caution": "Some of these results are doubtful; see the notes after them.", "values": {"infrared_active_lines": 22, "strongest_line_cm-1": null, "as_calculated_for_the_unstable_structure": {"strongest_line_cm-1": 81, "its_intensity_km_per_mol": 1402, "total_intensity_km_per_mol": 6904, "highest_polar_longitudinal_frequency_cm-1": 354, "lines": [{"frequency_cm-1": -41, "symmetry": "A″ (∥ c)", "relative_intensity": 19, "raman_active": false, "kinetic_energy": "Pb 82%, F 17%"}, {"frequency_cm-1": 36, "symmetry": "E″", "relative_intensity": null, "raman_active": true, "kinetic_energy": "Pb 95%"}, {"frequency_cm-1": 39, "symmetry": "E′ (⊥ c)", "relative_intensity": 19, "raman_active": true, "kinetic_energy": "Pb 82%, F 18%"}, {"frequency_cm-1": 45, "symmetry": "A″ (∥ c)", "relative_intensity": 2, "raman_active": false, "kinetic_energy": "Pb 90%"}, {"frequency_cm-1": 48, "symmetry": "A′", "relative_intensity": null, "raman_active": true, "kinetic_energy": "Pb 94%"}, {"frequency_cm-1": 49, "symmetry": "E″", "relative_intensity": null, "raman_active": true, "kinetic_energy": "Pb 99%"}, {"frequency_cm-1": 61, "symmetry": "E′ (⊥ c)", "relative_intensity": 3, "raman_active": true, "kinetic_energy": "Pb 89%"}, {"frequency_cm-1": 65, "symmetry": "A′", "relative_intensity": null, "raman_active": true, "kinetic_energy": "Pb 93%"}, {"frequency_cm-1": 80, "symmetry": "E′ (⊥ c)", "relative_intensity": 96, "raman_active": true, "kinetic_energy": "F 57%, Pb 31%"}, {"frequency_cm-1": 81, "symmetry": "A″ (∥ c)", "relative_intensity": 100, "raman_active": false, "kinetic_energy": "F 52%, Pb 34%"}, {"frequency_cm-1": 91, "symmetry": "A′", "relative_intensity": null, "raman_active": true, "kinetic_energy": "Pb 87%"}, {"frequency_cm-1": 94, "symmetry": "E′ (⊥ c)", "relative_intensity": 33, "raman_active": true, "kinetic_energy": "Pb 53%, Cl 30%, F 16%"}, {"frequency_cm-1": 97, "symmetry": "A′", "relative_intensity": null, "raman_active": true, "kinetic_energy": "Pb 78%, F 22%"}, {"frequency_cm-1": 105, "symmetry": "E′ (⊥ c)", "relative_intensity": 30, "raman_active": true, "kinetic_energy": "Pb 48%, Cl 36%, F 16%"}, {"frequency_cm-1": 106, "symmetry": "A″ (∥ c)", "relative_intensity": 4, "raman_active": false, "kinetic_energy": "Cl 77%, F 18%"}, {"frequency_cm-1": 114, "symmetry": "E′ (⊥ c)", "relative_intensity": 11, "raman_active": true, "kinetic_energy": "Cl 50%, Pb 38%"}, {"frequency_cm-1": 126, "symmetry": "E′ (⊥ c)", "relative_intensity": 0, "raman_active": true, "kinetic_energy": "Pb 50%, Cl 33%, F 17%"}, {"frequency_cm-1": 129, "symmetry": "A″ (∥ c)", "relative_intensity": 3, "raman_active": false, "kinetic_energy": "Cl 88%"}, {"frequency_cm-1": 134, "symmetry": "E″", "relative_intensity": null, "raman_active": true, "kinetic_energy": "F 97%"}, {"frequency_cm-1": 140, "symmetry": "A′", "relative_intensity": null, "raman_active": true, "kinetic_energy": "F 81%, Pb 19%"}, {"frequency_cm-1": 158, "symmetry": "A′", "relative_intensity": null, "raman_active": true, "kinetic_energy": "F 87%"}, {"frequency_cm-1": 167, "symmetry": "A′", "relative_intensity": null, "raman_active": true, "kinetic_energy": "F 96%"}, {"frequency_cm-1": 170, "symmetry": "E″", "relative_intensity": null, "raman_active": true, "kinetic_energy": "F 99%"}, {"frequency_cm-1": 170, "symmetry": "E′ (⊥ c)", "relative_intensity": 49, "raman_active": true, "kinetic_energy": "F 81%"}, {"frequency_cm-1": 178, "symmetry": "A″ (∥ c)", "relative_intensity": 24, "raman_active": false, "kinetic_energy": "F 84%"}, {"frequency_cm-1": 185, "symmetry": "E′ (⊥ c)", "relative_intensity": 46, "raman_active": true, "kinetic_energy": "F 88%"}, {"frequency_cm-1": 199, "symmetry": "A′", "relative_intensity": null, "raman_active": true, "kinetic_energy": "F 99%"}, {"frequency_cm-1": 214, "symmetry": "E″", "relative_intensity": null, "raman_active": true, "kinetic_energy": "F 99%"}, {"frequency_cm-1": 224, "symmetry": "E′ (⊥ c)", "relative_intensity": 3, "raman_active": true, "kinetic_energy": "F 98%"}, {"frequency_cm-1": 228, "symmetry": "A′", "relative_intensity": null, "raman_active": true, "kinetic_energy": "F 97%"}, {"frequency_cm-1": 229, "symmetry": "A″ (∥ c)", "relative_intensity": 3, "raman_active": false, "kinetic_energy": "F 99%"}, {"frequency_cm-1": 237, "symmetry": "E′ (⊥ c)", "relative_intensity": 2, "raman_active": true, "kinetic_energy": "F 96%"}, {"frequency_cm-1": 245, "symmetry": "A′", "relative_intensity": null, "raman_active": true, "kinetic_energy": "F 98%"}, {"frequency_cm-1": 248, "symmetry": "E′ (⊥ c)", "relative_intensity": 15, "raman_active": true, "kinetic_energy": "F 98%"}, {"frequency_cm-1": 250, "symmetry": "A″ (∥ c)", "relative_intensity": 14, "raman_active": false, "kinetic_energy": "F 97%"}, {"frequency_cm-1": 262, "symmetry": "E″", "relative_intensity": null, "raman_active": true, "kinetic_energy": "F 99%"}, {"frequency_cm-1": 284, "symmetry": "E′ (⊥ c)", "relative_intensity": 0, "raman_active": true, "kinetic_energy": "F 89%"}, {"frequency_cm-1": 317, "symmetry": "A′", "relative_intensity": null, "raman_active": true, "kinetic_energy": "F 96%"}, {"frequency_cm-1": 320, "symmetry": "E′ (⊥ c)", "relative_intensity": 17, "raman_active": true, "kinetic_energy": "F 90%"}, {"frequency_cm-1": 355, "symmetry": "A′", "relative_intensity": null, "raman_active": true, "kinetic_energy": "F 96%"}]}}, "structure": {"cell": {"a": 10.253, "c": 3.972}, "sites": [["Pb", "1a", 0, 0, 0], ["Pb", "3j", 0.4147, 0.1069, 0], ["Pb", "3k", 0.1132, 0.7143, 0.5], ["Cl", "1c", "1/3", "2/3", 0], ["Cl", "1f", "2/3", "1/3", 0.5], ["F", "3j", 0.1135, 0.278, 0], ["F", "3j", 0.432, 0.3836, 0], ["F", "3k", 0.0374, 0.4254, 0.5], ["F", "3k", 0.2073, 0.1302, 0.5]], "relaxed_in": "r²SCAN", "starting_structure": "a measured one from the Crystallography Open Database"}, "ground_state": {"method": "r²SCAN", "program": "dft", "energy_above_hull_meV_per_atom": 0, "magnetic_order": "none"}, "notes_on_the_results": {"notes": ["The second strongest line, at 80 cm⁻¹, is 96% as strong as the strongest, so a small error could make them change places. No line or strength counts as a value, since the structure is unstable.", "The Born charges, as means over directions and each element's atoms, are 3.36 for Pb, −1.65 for Cl and −1.68 for F. A line's dipole needn't follow from the mean Born charges, since their principal values run from −2.00 to −1.30 for F.", "An imaginary frequency means that in r²SCAN the crystal would distort along that vibration. Moving the atoms along the vibration at 41i cm⁻¹ would lower the space group to P3."]}, "run_times": {"this_property": ["r²SCAN DFPT Γ-point phonons, permittivity and Born charges with their ground state (21 atoms, 54 k-points, further k-points of its own for the field's response): 71 s on 16 vCPUs (AMD EPYC)."]}}